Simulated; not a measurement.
{"formula": "KCd2Zn2As2P", "space_group": "R-3m", "property": "effective masses", "method": {"name": "r²SCAN without spin–orbit coupling or phonons, as the bare bands' conductivity masses, averaged over each edge's carriers at 300 K", "program": "The DFT code and BoltzTraP2 26.3.1", "known_error": "In our tests against HSE06 with spin–orbit coupling, r²SCAN's mean masses were 8% off for the electrons of 12 semiconductors and 13% off for the holes of nine, which were mostly too light."}, "notes": ["A carrier's mass is the harmonic mean over directions.", "The distance to the next band is the least at one k-point, among the states within 0.1 eV of the edge.", "Spin–orbit coupling splits a degenerate valence top, and can make the holes' density-of-states mass lighter."], "structure": {"cell": {"a": 4.198, "c": 37.362}, "sites": [["K", "3a", 0, 0, 0], ["Cd", "6c", 0, 0, 0.1983], ["Zn", "6c", 0, 0, 0.4061], ["As", "6c", 0, 0, 0.2697], ["P", "3b", 0, 0, 0.5]], "relaxed_in": "r²SCAN", "starting_structure": "a calculated one from the Open Quantum Materials Database"}, "values": {"electron_mass_mₑ": 0.091, "electron_masses_by_direction_mₑ": {"in the ab plane": 0.075, "along c": 0.15}, "electron_density_of_states_mass_mₑ": 0.088, "effective_density_of_conduction_states_at_300_K_per_cm3": 6.6e+17, "conduction_bottom_at": "Γ", "distance_to_the_next_conduction_band_eV": 0.49, "hole_mass_mₑ": 0.54, "hole_masses_by_direction_mₑ": {"in the ab plane": 0.37, "along c": 4.5}, "hole_density_of_states_mass_mₑ": 1.2, "effective_density_of_valence_states_at_300_K_per_cm3": 3.1e+19, "valence_top_at": "Γ", "distance_to_the_next_valence_band_eV": 0.0}, "ground_state": {"method": "r²SCAN", "program": "dft", "energy_above_hull_meV_per_atom": 25, "magnetic_order": "none"}, "notes_on_the_results": {"notes": ["Two bands meet at the valence top, to within 5 meV.", "The remaining notes are on the crystal's structure and ground state.", "At its size, the gap in r²SCAN is typically 20 to 40% too narrow, by our tests, and can be under half the real one."]}, "run_times": {"this_property": ["r²SCAN single point with band energies, 4 runs (8 atoms, 128 k-points): from 17 s (bands at 42 k-points) to 29 s (bands at 76 k-points) on 4 vCPUs (Intel Xeon), summing to 1.7 min.", "r²SCAN single point with band energies, 2 runs (8 atoms, 128 k-points, bands at 320 k-points): 14 to 15 s each on 16 vCPUs (Intel Xeon).", "BoltzTraP2, band interpolation and Boltzmann transport (8 atoms, 5 bands, 304 irreducible k-points): 15 s on 4 vCPUs (AMD EPYC).", "Together these used 15 vCPU-minutes."]}}